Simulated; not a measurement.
{"formula": "UPuNiPt", "space_group": "F-43m", "property": "Bader charges", "method": {"name": "r²SCAN, with Bader's analysis of the density", "program": "our DFT code", "known_error": "In our tests on over 100 crystals, our DFT code's and VASP's mean charges of an element differed by 0.01 e in the median, and by about 0.3 e at most, in perchlorates, where our DFT code's match a calculation with all the electrons."}, "notes": ["A Bader charge is not an oxidation state: in a salt it's usually smaller, and in an alloy it also counts how the atoms share the space.", "Our own script averages the atoms' charges, and gives any maximum of the density on a bond between two like atoms of a non-metal or metalloid to those atoms.", "Electrons between the atoms, as in an electride, count as an atom's unless the density has a maximum there.", "The values leave out spin–orbit coupling.", "The remaining notes are on the crystal's structure and ground state.", "A partly filled 5f shell has several states in r²SCAN, and a calculation can end in one that is up to 0.1 eV per atom above the lowest, with another gap and another ranking of the magnetic orders. In our tests, r²SCAN's volumes for metals with moments on uranium, plutonium or americium ran from 6% too small to 15% too large.", "The ground state's moments on uranium and plutonium are the spins alone, without the orbital moments that spin–orbit coupling brings. The real moments on uranium and plutonium, and their order, may be quite different, and in many such metals they vanish.", "r²SCAN can give a metal moments that are too large, or that the real one lacks, and can choose the wrong order."], "caution": "The crystal's structure or ground state is in some doubt; see the notes after the results.", "values": {"mean_charges_e": {"U": 1.06, "Pu": 0.68, "Ni": -0.38, "Pt": -1.35}, "mean_basin_volumes_Å3": {"U": 18.1, "Pu": 18.3, "Ni": 13.7, "Pt": 20.7}}, "structure": {"cell": {"a": 6.569}, "sites": [["U", "4a", 0, 0, 0], ["Pu", "4c", 0.25, 0.25, 0.25], ["Ni", "4b", 0.5, 0.5, 0.5], ["Pt", "4d", 0.75, 0.75, 0.75]], "relaxed_in": "r²SCAN", "starting_structure": "a calculated one from the Alexandria database"}, "ground_state": {"method": "r²SCAN", "program": "our DFT code", "energy_above_hull_meV_per_atom": 137, "magnetic_order": "antiferromagnetic"}, "notes_on_the_results": {"notes": ["The remaining notes are on the crystal's structure and ground state.", "In its magnetic order, a distortion strains the crystal by up to 0.8% and shifts atoms by up to 0.02 Å, which is averaged out in the structure that is given.", "DFT can miss strong correlation in the 5f bands of uranium and plutonium, so the real states at the Fermi level may be quite different.", "Spin–orbit coupling takes the ground state's density of states at the Fermi level from 0.89 to 1.41 per eV per atom. So large a change may come from a sharp peak, and is then unreliable."]}, "run_times": {"this_property": ["Our DFT code, r²SCAN single point with Bader charges (8 atoms, 784 k-points, spin-polarised): 3.4 min on 16 vCPUs (Intel Xeon)."]}}